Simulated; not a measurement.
{"formula": "Sc3VO7", "space_group": "C222_1", "property": "band gap under pressure", "method": {"name": "r²SCAN, from cells of slightly less and more volume with the shape and atoms relaxed, at 0 K", "program": "dft", "known_error": "In our tests of r²SCAN on nine mostly stiff crystals without moments, the gap's dE/d ln V was on average 1.0 eV from the measured one and its dE/dP 7 meV per GPa, though a soft crystal's error per GPa can be many times that."}, "notes": ["The remaining notes are on the crystal's structure and ground state.", "The gap in r²SCAN is typically 20 to 30% too narrow, by our tests."], "caution": "Some of these results are doubtful; see the notes after them.", "values": {"gap_slope_with_pressure_meV_per_GPa": -3.7, "gap_slope_with_log_volume_eV": 0.63, "least_direct_gap_slope_with_log_volume_eV": -1.67, "hydrostatic_bulk_modulus_GPa": 172}, "structure": {"cell": {"a": 7.125, "b": 9.779, "c": 6.895}, "sites": [["Sc", "4a", 0.0582, 0, 0], ["Sc", "8c", 0.2294, 0.2712, 0.7621], ["V", "4a", 0.5133, 0, 0], ["O", "4b", 0, 0.1265, 0.25], ["O", "4b", 0, 0.5685, 0.25], ["O", "4b", 0, 0.8539, 0.25], ["O", "8c", 0.1711, 0.3713, 0.0558], ["O", "8c", 0.2049, 0.3735, 0.4761]], "relaxed_in": "r²SCAN", "starting_structure": "a guess, made by putting other elements into a known structure and scaling its cell"}, "ground_state": {"method": "r²SCAN", "program": "dft", "energy_above_hull_meV_per_atom": 70, "band_gap_eV": 1.81, "magnetic_order": "none"}, "notes_on_the_results": {"notes": ["With 2% less and more volume (steps of 0.02 in ln V), and the shape and atoms relaxed, the pressure changes by +3.60 and −3.28 GPa, which is a bulk modulus of 172 GPa. Each 1% of volume changes a by 0.45%, b by 0.31% and c by 0.24%.", "The r²SCAN gap changes by −12 meV when squeezed and by +13 meV when stretched, so dE/d ln V is 0.63 eV and dE/dP is −3.7 meV per GPa.", "The least direct gap changes by +30 meV when squeezed and by −37 meV when stretched, so its dE/d ln V is −1.67 eV and its dE/dP is 9.7 meV per GPa.", "Its elastic constants didn't settle whether the structure is mechanically stable, and these results are for it with its symmetry kept.", "A slope of under 1 eV in the volume is within the method's error, so even its sign is unsure."]}, "run_times": {"this_property": ["r²SCAN relaxation in a fixed cell, 6 runs (22 atoms, 180 k-points): from 20 s (2 steps) to 36 s (5 steps) on 16 vCPUs (AMD EPYC), summing to 3.0 min.", "r²SCAN single point with band energies, 3 runs (22 atoms, 48 k-points, bands at 39 k-points): 12 to 13 s each on 16 vCPUs (AMD EPYC), summing to 37 s.", "Together these used 58 vCPU-minutes."]}}